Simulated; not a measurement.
{"formula": "GdPt", "space_group": "Pnma", "property": "relaxed structure and ground state", "method": {"name": "revPBE", "program": "dft", "in_general": "The crystal is relaxed with density functional theory in a plane-wave PAW code, using revPBE, a GGA functional, with spin. DFT starts from a learned potential's guess (PET-MAD or PET-OMat) where that lies near the starting structure, and from the starting structure too where the guess goes far. A few collinear magnetic orders are tried wherever a moment survives, and the relaxation keeps the starting symmetry unless such an order lowers it. All this is at 0 K, for perfectly ordered crystals, without zero-point energy, spin–orbit coupling, a Hubbard U or long-range dispersion forces."}, "caution": "Some of these results are doubtful; see the notes after them.", "structure": {"cell": {"a": 7.247, "b": 4.553, "c": 5.682}, "sites": [["Gd", "4c", 0.1823, 0.25, 0.1408], ["Pt", "4c", 0.0436, 0.25, 0.6546]], "relaxed_in": "revPBE", "starting_structure": "a measured one from the Crystallography Open Database", "before_relaxation": {"space_group": "Pnma", "cell": {"a": 7.164, "b": 4.458, "c": 5.574}, "sites": [["Gd", "4c", 0.185, 0.25, 0.144], ["Pt", "4c", 0.04, 0.25, 0.653]]}}, "values": {"volume_Å3_per_atom": 23.44, "density_g_per_cm3": 12.48, "formation_energy_eV_per_atom": -1.216, "band_gap_eV": 0.0, "magnetic_order": "ferromagnetic", "net_spin_moment_μB_per_formula_unit": 7.15, "largest_atomic_spin_moment_μB": 6.97}, "measured": ["Measured at an unlisted temperature: a = 7.164 Å, b = 4.458 Å and c = 5.574 Å (Acta Crystallographica 14, 946, 1961; COD 2310168). The relaxed volume is 5.3% larger. In the measured cell, the relaxed fractional coordinates put every atom within 0.03 Å of its measured place."], "notes_on_the_results": {"notes": ["Relaxed GdPt: space group Pnma, 8 atoms in the primitive cell, 23.44 Å³ per atom, 12.48 g/cm³", "Neighbours: Gd has 7 Pt at 2.94 to 3.11 Å and 8 Gd (4 at 3.77, 2 at 3.83 and 2 at 3.84 Å). Pt has 7 Gd at 2.94 to 3.11 Å and 2 Pt at 2.94 Å.", "Formation energy: −1.216 eV per atom, from ferromagnetic hcp Gd (space group P6_3/mmc) and fcc Pt (space group Fm-3m).", "Magnetism: undecided, since the lowest states are too close to rank with confidence. One has opposed spins and no net moment, and the results here are for another, which is ferromagnetic, with a net moment of 7.15 μB per formula unit (μ₀M = 1.777 T). The moments within atomic spheres, whose radii are about 0.4 of each atom's shortest bond and so grow with it, are Gd 6.97 μB.", "This is the lowest state found from 13 collinear starts. On the structure relaxed from parallel spins, rougher runs with fewer k-points give the states these energies in meV per Gd, by the share of Gd–Gd pairs that are opposed: half at 3.77 Å, none at 4.55 Å and none at 5.37 Å, −0.7; all at 3.77 Å, none at 4.55 Å and none at 5.37 Å, 0.0; parallel, 0; half at 3.77 Å, all at 4.55 Å and half at 5.37 Å, 0.0. With the full k-points, and relaxed only where that promised a gain, the best other state lies within 0.1 meV per Gd of it. The list leaves out further states, from +0.1 up.", "Band gap (revPBE): none, so it is a metal. The density of states at the Fermi level, averaged over about 0.1 eV, is 0.65 per eV per atom. Its spin polarisation is 4%, in favour of the minority spin."]}, "run_times": {"this_calculation": ["revPBE single point, 12 runs (8 atoms, spin-polarised): from 9 s (180 k-points, light settings) to 39 s (576 k-points) on 4 vCPUs, summing to 3.4 min.", "revPBE single point, 10 runs (spin-polarised): from 10 s (16 atoms, 90 k-points, light settings) to 55 s (16 atoms, 288 k-points) on 16 vCPUs, summing to 3.6 min.", "revPBE relaxation (8 atoms, 200 k-points, spin-polarised, 5 steps): 33 s on 16 vCPUs (Intel Xeon).", "revPBE single point with band energies (8 atoms, 576 k-points, bands at 220 k-points, spin-polarised): 58 s on 16 vCPUs (Intel Xeon).", "Together these used 96 vCPU-minutes."]}}